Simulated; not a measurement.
{"formula": "LiTaO3", "space_group": "R3c", "property": "sound speeds, the Debye temperature, and rough estimates of the thermal conductivity", "method": {"name": "Christoffel's equation for sound, starting from the crystal as relaxed in PBE", "program": "dft", "run_in": "PBE", "by_quantity": ["Debye temperature, longitudinal speed of sound, transverse speed of sound: PBE, from the elastic constants"], "in_general": "The elastic constants, from strained cells in the ground state's own method, give the speeds and the Debye temperature. Cahill's model gives the conductivity of a glass, and Slack's formula a rough one for the crystal, with no scattering calculated and the anharmonicity guessed from Poisson's ratio. In our test on 51 measured crystals, with r²SCAN's elastic constants, Slack's was typically off by a factor of 2.6, either way. The ground state's own program gives the stresses. Our own scripts fit the elastic constants to them, and apply the published formulas."}, "values": {"longitudinal_sound_speed_of_a_polycrystal_in_km/s": 5.63, "shear_sound_speed_of_a_polycrystal_in_km/s": 3.36, "Debye_mean_of_the_sound_speeds_in_km/s": 3.72, "highest_sound_speed_in_any_direction_in_km/s": 5.94, "lowest_sound_speed_in_any_direction_in_km/s": 3.27, "acoustic_impedance_of_a_polycrystal_in_MRayl": 40.7, "Debye_temperature_from_the_elastic_constants_in_K": 500, "least_lattice_thermal_conductivity_at_300_K_by_Cahill's_model_in_W/(m_K)": 1.2, "lattice_thermal_conductivity_at_300_K_by_Slack's_formula_in_W/(m_K)": 16.1}, "structure": {"cell": {"a": 5.192, "c": 13.922}, "sites": [["Li", "6a", 0, 0, 0], ["Ta", "6a", 0, 0, 0.218], ["O", "18b", 0.0495, 0.3427, 0.2869]], "relaxed_in": "PBE", "starting_structure": "a measured one from the Crystallography Open Database"}, "notes_on_the_results": {"notes": ["Sound, from the elastic constants by the DFT code's PBE: in a polycrystal 5.63 km/s lengthwise and 3.36 in shear, from a bulk modulus of 120 GPa, a shear modulus of 81.6 GPa and a density of 7.23 g/cm³. Its acoustic impedance is 40.7 MRayl.", "The three waves' speeds in km/s are 5.49, 3.47 and 3.27 along a; 5.94, 3.34 and 3.34 along c. Over all directions they range from 3.27 to 5.94.", "Debye temperature: 500 K, from a mean speed of 3.72 km/s, which is over the single crystal's directions and weights the slowest waves most.", "Cahill's model gives 1.20 W/(m K) at 300 K for the conductivity that its lattice would have as a glass, which is roughly the least that it could have.", "Slack's formula gives 16 W/(m K) at 300 K, for 10 atoms in the primitive cell and a Grüneisen parameter of 1.38, which is only guessed from Poisson's ratio, 0.22. No scattering of phonons was calculated."]}, "run_times": {"this_calculation": ["PBE relaxation in a fixed cell for the elastic constants, 5 runs (10 atoms, 196 k-points): from 6 s (3 steps) to 19 s (7 steps) on 4 vCPUs (AMD EPYC), summing to 75 s."]}}